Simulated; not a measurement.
{"formula": "CrAlSi", "space_group": "Cm", "property": "altermagnetism and spin splitting", "method": {"name": "r²SCAN", "program": "dft", "known_error": "Its classing of a given order agreed with a second analysis for all 137 antiferromagnets in our tests, so it is as sure as the calculated order and structure."}, "notes": ["The remaining notes are on the crystal's structure and ground state.", "The crystal's structure is within 0.1 Å of space group Imm2.", "r²SCAN puts the magnetic metals Cr, Fe and Co too low in energy beside many of their compounds, so one that has been made can seem unstable, most of all where that element is among its competing phases.", "r²SCAN can give a metal moments that are too large, or that the real one lacks, and can choose the wrong order."], "caution": "The crystal's structure or ground state is in some doubt; see the notes after the results.", "values": {"is_altermagnet": false, "largest_spin_moment_within_a_sphere_μB": 1.28}, "structure": {"cell": {"a": 8.732, "b": 2.952, "c": 6.365, "beta": 111.39}, "sites": [["Cr", "2a", 0, 0, 0], ["Cr", "2a", 0.0014, 0, 0.505], ["Al", "2a", 0.3269, 0, 0.6646], ["Al", "2a", 0.3281, 0, 0.1674], ["Si", "2a", 0.6473, 0, 0.3249], ["Si", "2a", 0.6488, 0, 0.8278]], "relaxed_in": "r²SCAN", "starting_structure": "a calculated one from the Alexandria database"}, "ground_state": {"method": "r²SCAN", "program": "dft", "energy_above_hull_meV_per_atom": 92, "magnetic_order": "antiferromagnetic"}, "notes_on_the_results": {"notes": ["In the calculated order, spins are parallel out to 3.16 Å, and opposed in all of the Cr1–Cr2 pairs at 3.21 Å and in none at 4.32 Å. An element's sites are numbered as they come in the structure. The real crystal's pattern can be another.", "It isn't an altermagnet, since a translation takes one spin's atoms to the other's, which makes the two spins' bands the same at every k-point. None of the orders that were searched is one.", "The remaining notes are on the crystal's structure and ground state.", "The crystal's relaxation began in space group I4mm with 3 atoms in the primitive cell, and didn't keep that symmetry.", "Another structure of this formula, one from Alexandria in space group Fdd2, lies 29 meV per atom below the crystal.", "Against the structure on which the magnetic orders were first compared, the lowest one's relaxation strains the crystal by up to 3.9%."]}}